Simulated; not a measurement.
{"formula": "La2Rh3Ir", "space_group": "R-3m", "property": "Bader charges", "method": {"name": "r²SCAN, with Bader's analysis of the density", "program": "our DFT code", "known_error": "In our tests on over 100 crystals, our DFT code's and VASP's mean charges of an element differed by 0.01 e in the median, and by about 0.3 e at most, in perchlorates, where our DFT code's match a calculation with all the electrons."}, "notes": ["A Bader charge is not an oxidation state: in a salt it's usually smaller, and in an alloy it also counts how the atoms share the space.", "Our own script averages the atoms' charges, and gives any maximum of the density on a bond between two like atoms of a non-metal or metalloid to those atoms.", "Electrons between the atoms, as in an electride, count as an atom's unless the density has a maximum there.", "The values leave out spin–orbit coupling."], "values": {"mean_charges_e": {"La": 1.39, "Rh": -0.62, "Ir": -0.94}, "mean_basin_volumes_Å3": {"La": 19.2, "Rh": 17.9, "Ir": 20.3}}, "structure": {"cell": {"a": 5.419, "c": 13.277}, "sites": [["La", "6c", 0, 0, 0.3748], ["Rh", "9d", 0.5, 0, 0.5], ["Ir", "3a", 0, 0, 0]], "relaxed_in": "r²SCAN", "starting_structure": "a calculated one from the Alexandria database"}, "ground_state": {"method": "r²SCAN", "program": "our DFT code", "energy_above_hull_meV_per_atom": 0, "magnetic_order": "none"}, "run_times": {"this_property": ["Our DFT code, r²SCAN single point with Bader charges (6 atoms, 9×9×9 k-mesh): 18 s on 4 vCPUs (AMD EPYC)."]}}